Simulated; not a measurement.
{"series": "A free film of a compound in the phase polar orthorhombic (Pca2₁) with (100) faces, 2 layers of cations thick, at its crystal's own lattice, bare", "what_changes": "the compound", "about": "These values are gathered from the members' own records, and the series may have further members that aren't given here. A pair of members is compared in the methods that have both. The methods disagree on it if two put it in opposite orders, each by more than any stated margin, and it's otherwise too close to tell if one is within that margin. Signs are counted likewise. A percentage is null where the mean size is within the margin. Agreement between methods doesn't show that they're right.", "quantities": [{"quantity": "the film's energy over the compound's usual crystal, in meV per cation", "methods_and_checks": ["Single points, in VASP unless another code is named, on r²SCAN+rVV10 structures that the learned potential PET-MAD searched, at 0 K with static nuclei. One-shot HSE06 is HSE06's energy and levels on r²SCAN+rVV10's orbitals, without self-consistency. r²SCAN+rVV10's bare surface energies, as means over Wulff shapes, against 17 measured on oxides, nearly all by calorimetry on powders: 28% off on average (our mark is 25%), and 7 are too large in size; the changes between them are 79% off (mark 50%), and 37 of 49 go the right way. This missed our marks. The measurements disagree too: monoclinic ZrO2 has 3.45 J/m² by its heat of solution (Radha et al., 2009), and 1.93 by that of adsorbing water (Drazin and Castro, 2015). r²SCAN+rVV10's shifts of the outer atoms, against 18 from diffraction on TiO2, Al2O3, MgO and ZnO: 64% off on average (our mark is 40%), and 12 are too large in size; 16 of 18 have the right sign. This missed our marks. A search with twice the effort, from another seed, found a lower form, by over 0.02 J/m², in 0 of 40 bare films that keep their phase. The largest gain was 0.00 J/m², or 0% of their mean surface energy. The records give the forms so found, but a film with no such start may have missed as much."], "members": [{"member": "HfO2", "note": "It has left its phase, as it was cut.", "r²SCAN+rVV10": 1411.3, "r²SCAN": 1224.8, "PBEsol": 1170.8, "LDA": 1371.5, "one-shot HSE06": 1098.0, "HSE06": 1094.4}, {"member": "ZrO2", "note": "It has left its phase, as it was cut.", "r²SCAN+rVV10": 1287.3, "r²SCAN": 1116.4, "PBEsol": 1079.8, "LDA": 1283.8, "one-shot HSE06": 1027.8, "HSE06": 1029.2}, {"member": "Hf0.5Zr0.5O2", "note": "It has left its phase, as it was cut.", "r²SCAN+rVV10": 1340.8, "r²SCAN": 1163.3, "PBEsol": 1123.9, "LDA": 1329.0, "one-shot HSE06": 1062.6, "HSE06": 1062.4}], "agreement": {"margin": 3.0, "all methods": {"on_each_member's_sign": {"agree": 3, "disagree": 0}, "on_each_pair's_order": {"agree": 3, "disagree": 0}}, "r²SCAN against r²SCAN+rVV10": {"on_each_member's_sign": {"agree": 3, "disagree": 0}, "on_each_pair's_order": {"agree": 3, "disagree": 0}, "mean_difference": -178.0, "mean_absolute_difference_as_percent_of_the_mean_size": 13.2, "mean_absolute_difference_in_changes_between_members_as_percent_of_their_mean_size": 12.6}, "PBEsol against r²SCAN+rVV10": {"on_each_member's_sign": {"agree": 3, "disagree": 0}, "on_each_pair's_order": {"agree": 3, "disagree": 0}, "mean_difference": -222.0, "mean_absolute_difference_as_percent_of_the_mean_size": 16.5, "mean_absolute_difference_in_changes_between_members_as_percent_of_their_mean_size": 26.6}, "LDA against r²SCAN+rVV10": {"on_each_member's_sign": {"agree": 3, "disagree": 0}, "on_each_pair's_order": {"agree": 3, "disagree": 0}, "mean_difference": -18.4, "mean_absolute_difference_as_percent_of_the_mean_size": 1.4, "mean_absolute_difference_in_changes_between_members_as_percent_of_their_mean_size": 29.3}, "one-shot HSE06 against r²SCAN+rVV10": {"on_each_member's_sign": {"agree": 3, "disagree": 0}, "on_each_pair's_order": {"agree": 3, "disagree": 0}, "mean_difference": -284.0, "mean_absolute_difference_as_percent_of_the_mean_size": 21.1, "mean_absolute_difference_in_changes_between_members_as_percent_of_their_mean_size": 43.4}, "HSE06 against r²SCAN+rVV10": {"on_each_member's_sign": {"agree": 3, "disagree": 0}, "on_each_pair's_order": {"agree": 3, "disagree": 0}, "mean_difference": -284.0, "mean_absolute_difference_as_percent_of_the_mean_size": 21.1, "mean_absolute_difference_in_changes_between_members_as_percent_of_their_mean_size": 47.4}}}, {"quantity": "the film's gap, in eV", "methods_and_checks": ["Single points, in VASP unless another code is named, on r²SCAN+rVV10 structures that the learned potential PET-MAD searched, at 0 K with static nuclei. One-shot HSE06 is HSE06's energy and levels on r²SCAN+rVV10's orbitals, without self-consistency. The crystals' ionisation energies in HSE06, one-shot or self-consistent, against 9 from photoemission on oxides and GaN: 7% off on average (our mark is 10%), and 3 are too large in size; the changes between them are 71% off (mark 50%), and 24 of 27 go the right way. This missed our marks. A search with twice the effort, from another seed, found a lower form, by over 0.02 J/m², in 0 of 40 bare films that keep their phase. The largest gain was 0.00 J/m², or 0% of their mean surface energy. The records give the forms so found, but a film with no such start may have missed as much. One-shot gaps are wider than self-consistent ones by 10% in TiO2, 32% in CeO2, and within 5% of them in our other compounds that had both."], "members": [{"member": "HfO2", "note": "It has left its phase, as it was cut.", "r²SCAN+rVV10": 4.65, "one-shot HSE06": 5.9, "HSE06": 5.79}, {"member": "ZrO2", "note": "It has left its phase, as it was cut.", "r²SCAN+rVV10": 4.18, "one-shot HSE06": 5.39, "HSE06": 5.28}, {"member": "Hf0.5Zr0.5O2", "note": "It has left its phase, as it was cut.", "r²SCAN+rVV10": 4.33, "one-shot HSE06": 5.56, "HSE06": 5.45}], "agreement": {"margin": 0.05, "all methods": {"on_each_member's_sign": {"agree": 3, "disagree": 0}, "on_each_pair's_order": {"agree": 3, "disagree": 0}}, "one-shot HSE06 against r²SCAN+rVV10": {"on_each_member's_sign": {"agree": 3, "disagree": 0}, "on_each_pair's_order": {"agree": 3, "disagree": 0}, "mean_difference": 1.23, "mean_absolute_difference_as_percent_of_the_mean_size": 28.0, "mean_absolute_difference_in_changes_between_members_as_percent_of_their_mean_size": 8.5}, "HSE06 against r²SCAN+rVV10": {"on_each_member's_sign": {"agree": 3, "disagree": 0}, "on_each_pair's_order": {"agree": 3, "disagree": 0}, "mean_difference": 1.12, "mean_absolute_difference_as_percent_of_the_mean_size": 25.5, "mean_absolute_difference_in_changes_between_members_as_percent_of_their_mean_size": 8.5}}}]}